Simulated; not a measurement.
{"formula": "MgAl2O4", "space_group": "P3m1", "property": "second-order optical susceptibility", "method": {"name": "r²SCAN perturbation theory to third order, for the electrons at low frequency with the ions held", "program": "The DFT code for the response for the crystal's structure, with our own scripts for the figures over directions", "known_error": "In our tests on 17 crystals with gaps over 1.5 eV in r²SCAN, a main entry was typically 15% from the one measured with infrared light and at worst 3 times it, in NaNO₂, and small entries were far rougher."}, "notes": ["The response has local fields but no excitons, and keeps r²SCAN's own gap, which is about 5.7 eV on its k-mesh, though a mesh can miss the band edges.", "d is half of χ⁽²⁾, in Voigt's notation with x along a and z along c. Symmetry, and Kleinman's at low frequency, gives the entries that aren't listed, and all change sign in the inverted crystal.", "A powder's d is Kurtz and Perry's root mean square over orientations, which ignores phase matching. The largest d is a size, without its sign.", "Miller's ratio is the powder's d over the cube of the mean linear susceptibility.", "The remaining notes are on the crystal's structure and ground state.", "The gap in r²SCAN is typically 20 to 30% too narrow, by our tests."], "values": {"powder_d_pm_per_V": 0.11, "largest_d_with_pump_and_harmonic_polarised_alike_pm_per_V": 0.15, "light_polarised_for_that_d": "along c", "d_pm_per_V": {"d33": -0.15, "d22": 0.11, "d31": 0.06}, "refractive_indices_for_light_polarised": {"across c": 1.716, "along c": 1.714}, "miller_ratio_pm_per_V": 0.015}, "measured": ["Measured on MgAl2O4 (Fd-3m): refractive index 1.72 (mean index).", "Measured on MgAl2O4 (spinel, Fd-3m): refractive index 1.72 (visible light).", "Measured on MgAl2O4 (spinel, Fd-3m): refractive index 1.727 (single crystal, at 589 nm).", "Measured on MgAl2O4 (cubic spinel, Fd-3m): refractive index 1.72 (ceramic).", "Measured on MgAl2O4 (spinel, Fd-3m): refractive index 1.727 (at 589 nm, depends strongly on impurities)."], "structure": {"cell": {"a": 5.713, "c": 14.005}, "sites": [["Mg", "1a", 0, 0, 0], ["Mg", "1a", 0, 0, 0.2491], ["Mg", "1a", 0, 0, 0.6223], ["Mg", "1b", "1/3", "2/3", 0.3379], ["Mg", "1b", "1/3", "2/3", 0.58], ["Mg", "1c", "2/3", "1/3", 0.9178], ["Al", "1b", "1/3", "2/3", 0.9611], ["Al", "1c", "2/3", "1/3", 0.2931], ["Al", "1c", "2/3", "1/3", 0.6696], ["Al", "3d", 0.1689, 0.8311, 0.7933], ["Al", "3d", 0.5002, 0.4998, 0.1267], ["Al", "3d", 0.8361, 0.1639, 0.458], ["O", "1a", 0, 0, 0.3857], ["O", "1a", 0, 0, 0.8584], ["O", "1b", "1/3", "2/3", 0.1967], ["O", "1b", "1/3", "2/3", 0.7219], ["O", "1c", "2/3", "1/3", 0.0558], ["O", "1c", "2/3", "1/3", 0.5405], ["O", "3d", 0.1539, 0.8461, 0.5301], ["O", "3d", 0.1845, 0.8155, 0.0472], ["O", "3d", 0.481, 0.519, 0.8726], ["O", "3d", 0.5206, 0.4794, 0.3808], ["O", "3d", 0.815, 0.185, 0.2042], ["O", "3d", 0.8369, 0.1631, 0.7171]], "relaxed_in": "r²SCAN", "starting_structure": "a calculated one from the Materials Project"}, "ground_state": {"method": "r²SCAN", "program": "dft", "energy_above_hull_meV_per_atom": 9, "magnetic_order": "none"}, "notes_on_the_results": {"notes": ["The structure was relaxed with older ones.", "The remaining notes are on the crystal's structure and ground state.", "The crystal lies 9 meV per atom above another structure of this formula, a measured one (COD 9005807) in space group Fd-3m."]}, "run_times": {"this_property": ["r²SCAN DFPT Raman tensors and χ⁽²⁾ with their ground state (42 atoms, 18 k-points, further k-points of its own for the field's response): 4.5 min on 16 vCPUs (Intel Xeon)."]}}